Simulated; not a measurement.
{"formula": "BaPt5Si3", "space_group": "Cmcm", "property": "band gap", "method": {"name": "HSE06, without phonons or spin–orbit coupling", "program": "dft", "known_error": "In our tests HSE06 closed several narrow gaps, of up to 0.3 eV, and an optical one of 0.75 eV. A zero can also be false where the real crystal has a lower symmetry."}, "values": {"band_gap_eV": 0.0, "band_gap_with_spin_orbit_eV": null}, "structure": {"cell": {"a": 3.982, "b": 12.618, "c": 12.768}, "sites": [["Ba", "4c", 0, 0.1574, 0.25], ["Pt", "4a", 0, 0, 0], ["Pt", "8f", 0, 0.2064, 0.5732], ["Pt", "8f", 0, 0.4467, 0.1438], ["Si", "4c", 0, 0.8859, 0.25], ["Si", "8f", 0, 0.3856, 0.5357]], "relaxed_in": "r²SCAN", "starting_structure": "a calculated one from the Alexandria database"}, "ground_state": {"method": "r²SCAN", "program": "dft", "energy_above_hull_meV_per_atom": 13, "band_gap_eV": 0.0, "band_gap_with_spin_orbit_eV": 0.0, "magnetic_order": "none"}, "notes_on_the_results": {"notes": ["HSE06 with spin–orbit coupling wasn't run, since so plain a metal would have no gap with it either."]}, "run_times": {"this_property": ["HSE06 single point with band energies (18 atoms, 81 k-points, bands at 11 k-points): 66 s on 16 vCPUs (AMD EPYC)."]}}